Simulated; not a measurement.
{"formula": "V3Cr3B4", "space_group": "Amm2", "property": "Bader charges", "method": {"name": "r²SCAN, with Bader's analysis of the density", "program": "our DFT code", "known_error": "In our tests on over 100 crystals, our DFT code's and VASP's mean charges of an element differed by 0.01 e in the median, and by about 0.3 e at most, in perchlorates, where our DFT code's match a calculation with all the electrons."}, "notes": ["Sites are numbered by element in the order of the structure's list, and are given only where an element's atoms differ by 0.05 e or more.", "A Bader charge is not an oxidation state: in a salt it's usually smaller, and in an alloy it also counts how the atoms share the space.", "Our own script averages the atoms' charges, and gives any maximum of the density on a bond between two like atoms of a non-metal or metalloid to those atoms.", "Electrons between the atoms, as in an electride, count as an atom's unless the density has a maximum there.", "The remaining notes are on the crystal's structure and ground state.", "r²SCAN puts the magnetic metals Cr, Fe and Co too low in energy beside many of their compounds, so one that has been made can seem unstable, most of all where that element is among its competing phases."], "values": {"mean_charges_e": {"V": 0.9, "Cr": 0.61, "B": -1.13}, "charges_of_unlike_sites_e": {"V1": 1.01, "V2": 0.84, "B1": -1.09, "B2": -1.16, "B3": -1.13}, "mean_basin_volumes_Å3": {"V": 9.1, "Cr": 9.5, "B": 9.2}}, "structure": {"cell": {"a": 2.917, "b": 7.94, "c": 7.996}, "sites": [["V", "2a", 0, 0, 0], ["V", "4e", 0.5, 0.2486, 0.4271], ["Cr", "2a", 0, 0, 0.3572], ["Cr", "4d", 0, 0.1764, 0.6772], ["B", "2b", 0.5, 0, 0.5654], ["B", "2b", 0.5, 0, 0.7886], ["B", "4e", 0.5, 0.1137, 0.1788]], "relaxed_in": "r²SCAN", "starting_structure": "a calculated one from the Alexandria database"}, "ground_state": {"method": "r²SCAN", "program": "our DFT code", "energy_above_hull_meV_per_atom": 90, "magnetic_order": "none"}, "run_times": {"this_property": ["Our DFT code, r²SCAN single point with Bader charges (10 atoms, 1,000 k-points): 59 s on 4 vCPUs (AMD EPYC)."]}}